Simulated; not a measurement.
{"formula": "CuZn2GaSe4", "space_group": "I-42m", "property": "phonon spectrum", "method": {"name": "harmonic phonons by finite displacements in r²SCAN", "program": "The DFT code for the forces and phonopy 4.13 for the interpolation, with our own scripts for the force constants and sums", "known_error": "In our tests of r²SCAN on insulators without moments, the highest optical frequency at Γ, without any longitudinal shift, was typically 1.3% from the measured one (91 crystals) and the entropy at 298 K 1.2% (62), with nine in ten within about 6 and 4%, but one soft polar mode was 30% too low."}, "notes": ["The force constants are from frozen waves at 4 distinct wavevectors, on a superlattice that is at least 11 Å across.", "The LO–TO splitting is from Born charges and ε∞ found by perturbation theory with r²SCAN.", "The optical frequencies at Γ are without the shift of the longitudinal modes.", "The sums over the modes are given whether or not the crystal survives to each temperature, and leave out anharmonicity and thermal expansion.", "An instability between the calculated wavevectors could be missed, as could a weak one to a uniform strain.", "The Debye temperature is that of a Debye spectrum with the same mean frequency, and can lie far from the usual one, which rests on the sound waves.", "The dispersion's lines are in the reciprocal axes of the conventional cell, and run from Γ up to the wave that doubles the primitive cell. A point with * is interpolated, which is least sure for the lowest branches, and can make a real mode imaginary. At ζ = 0 the longitudinal modes have their shift for that direction.", "Wavevectors q are in the reciprocal axes of the conventional cell.", "The remaining notes are on the crystal's structure and ground state.", "r²SCAN puts Cu's and Ag's filled d levels too high, so such a compound's gap is typically 0.6 to 1.1 eV too narrow, and can close."], "values": {"has_imaginary_modes": false, "highest_frequency_cm-1": 260, "optical_frequencies_at_gamma_cm-1": [68, 68, 84, 87, 96, 96, 161, 161, 177, 180, 180, 200, 203, 206, 206, 210, 210, 227, 239, 239, 242], "highest_longitudinal_frequency_at_gamma_cm-1": 260, "frequencies_at_zone_boundary_cm-1": {"q = (1/2, 1/2, 0)": [54, 55, 56, 56, 62, 62, 88, 89, 138, 143, 156, 165, 181, 194, 196, 205, 205, 210, 211, 215, 227, 244, 245, 246], "q = (1/2, 0, 1/2)": [58, 60, 71, 72, 74, 80, 94, 95, 121, 123, 155, 156, 183, 187, 192, 204, 204, 208, 213, 226, 230, 235, 249, 255], "q = (0, 0, 1)": [60, 60, 63, 63, 70, 73, 73, 75, 114, 119, 167, 167, 186, 197, 197, 205, 205, 213, 213, 213, 237, 244, 244, 256]}, "dispersion_cm-1": {"(ζ, 0, 0)": {"ζ = 0": [0, 0, 0, 68, 68, 84, 87, 96, 96, 161, 162, 177, 180, 181, 200, 203, 206, 207, 210, 221, 227, 239, 242, 259], "ζ = 1/4*": [35, 42, 58, 71, 72, 77, 86, 94, 95, 154, 155, 172, 183, 186, 192, 201, 206, 208, 210, 225, 228, 236, 245, 258], "ζ = 1/2*": [60, 63, 64, 66, 79, 88, 89, 93, 112, 139, 141, 163, 181, 188, 192, 202, 207, 209, 211, 226, 229, 235, 249, 255], "ζ = 3/4*": [62, 62, 67, 69, 73, 78, 79, 83, 122, 123, 153, 165, 186, 187, 195, 205, 211, 211, 212, 222, 229, 241, 250, 252], "ζ = 1": [60, 60, 63, 63, 70, 73, 73, 75, 114, 119, 167, 167, 186, 197, 197, 205, 205, 213, 213, 213, 237, 244, 244, 256]}, "(ζ, ζ, 0)": {"ζ = 0": [0, 0, 0, 68, 68, 84, 87, 96, 96, 161, 162, 177, 180, 181, 200, 203, 206, 207, 210, 221, 227, 239, 242, 259], "ζ = 1/8*": [22, 29, 46, 69, 73, 79, 86, 94, 95, 157, 158, 176, 182, 183, 195, 202, 206, 209, 210, 224, 227, 240, 240, 259], "ζ = 1/4*": [39, 55, 66, 70, 72, 84, 85, 86, 93, 154, 154, 172, 184, 187, 190, 203, 205, 210, 211, 224, 227, 239, 242, 256], "ζ = 3/8*": [52, 58, 60, 66, 66, 70, 80, 92, 116, 154, 155, 164, 183, 192, 192, 205, 205, 209, 213, 217, 227, 241, 244, 250], "ζ = 1/2": [54, 55, 56, 56, 62, 62, 88, 89, 138, 143, 156, 165, 181, 194, 196, 205, 205, 210, 211, 215, 227, 244, 245, 246]}, "(0, 0, ζ)": {"ζ = 0": [0, 0, 0, 68, 68, 84, 87, 96, 96, 161, 161, 178, 180, 181, 200, 206, 206, 210, 210, 221, 227, 239, 239, 260], "ζ = 1/4*": [19, 19, 31, 68, 68, 82, 86, 92, 92, 162, 162, 172, 181, 182, 200, 206, 206, 210, 210, 224, 225, 239, 239, 260], "ζ = 1/2*": [36, 36, 61, 68, 68, 77, 83, 85, 85, 158, 165, 165, 183, 187, 198, 206, 206, 212, 212, 221, 230, 241, 241, 258], "ζ = 3/4*": [51, 51, 66, 66, 72, 76, 77, 77, 92, 139, 167, 167, 185, 194, 197, 205, 205, 213, 213, 216, 235, 243, 243, 257], "ζ = 1": [60, 60, 63, 63, 70, 73, 73, 75, 114, 119, 167, 167, 186, 197, 197, 205, 205, 213, 213, 213, 237, 244, 244, 256]}}, "density_of_states": {"bin_width_cm-1": 20, "percent_of_modes": [0, 1, 6, 17, 10, 1, 3, 8, 3, 12, 17, 10, 10]}, "mean_frequency_cm-1": 155, "mean_frequency_by_element_cm-1": {"Cu": 119, "Zn": 146, "Ga": 176, "Se": 163}, "debye_temperature_of_the_mean_frequency_K": 297, "widest_gap_cm-1": 0, "zero_point_energy_meV_per_atom": 28.8, "vibrational_free_energy_meV_per_atom": {"50 K": 28, "100 K": 23, "200 K": 2, "298 K": -30, "600 K": -172, "1000 K": -420}, "vibrational_entropy_J_per_K_mol_atoms": {"50 K": 4.6, "100 K": 13.2, "200 K": 26.8, "298 K": 36.0, "600 K": 52.9, "1000 K": 65.6}, "isochoric_heat_capacity_J_per_K_mol_atoms": {"50 K": 8.2, "100 K": 16.5, "200 K": 22.2, "298 K": 23.6, "600 K": 24.6, "1000 K": 24.8}, "isochoric_specific_heat_at_298_K_J_per_g_K": 0.326, "mean_on_site_force_constant_N_per_m": {"Cu": 63, "Zn": 98, "Ga": 153, "Se": 144}, "rms_displacement_along_one_axis_at_298_K_Å": {"Cu": 0.126, "Zn": 0.111, "Ga": 0.097, "Se": 0.094}, "rms_displacement_along_one_axis_at_0_K_Å": {"Cu": 0.053, "Zn": 0.048, "Ga": 0.043, "Se": 0.042}, "rms_displacement_by_axis_at_298_K_Å": {"Cu": {"c": 0.127, "perpendicular to c": 0.125}, "Zn": {"c": 0.111, "perpendicular to c": 0.111}, "Ga": {"c": 0.095, "perpendicular to c": 0.098}, "Se": {"c": 0.094, "perpendicular to c": 0.094}}}, "structure": {"cell": {"a": 5.641, "c": 11.197}, "sites": [["Cu", "2a", 0, 0, 0], ["Zn", "4d", 0, 0.5, 0.25], ["Ga", "2b", 0, 0, 0.5], ["Se", "8i", 0.2492, 0.2492, 0.1226]], "relaxed_in": "r²SCAN", "starting_structure": "a calculated one from the Materials Project"}, "ground_state": {"method": "r²SCAN", "program": "dft", "energy_above_hull_meV_per_atom": 4, "magnetic_order": "none"}, "notes_on_the_results": {"notes": ["The zone's boundary is listed only where a wave doubles the cell. The softest mode there has 48% of its kinetic energy on Se, 34% on Zn and 10% on Cu. Zn moves furthest.", "The spectrum has no gap wider than 6 cm⁻¹."]}, "run_times": {"this_property": ["r²SCAN single point, 11 runs (8 atoms, 128 k-points): 13 to 27 s each on 4 vCPUs (AMD EPYC), summing to 4.3 min.", "r²SCAN single point, 24 runs (16 atoms, 64 k-points): 9 to 25 s each on 16 vCPUs (AMD EPYC), summing to 6.9 min.", "r²SCAN DFPT permittivity and Born charges with their ground state (8 atoms, 147 k-points, 8×8×8 k-mesh for the density and further k-points of its own for the field's response): 29 s on 16 vCPUs (AMD EPYC).", "phonopy, phonon spectrum and thermal properties from given force constants (8 atoms): 2 s on 4 vCPUs (AMD EPYC).", "phonopy, phonon density of states from given force constants (8 atoms): 1 s on 4 vCPUs (AMD EPYC).", "phonopy, phonon dispersion from given force constants (8 atoms): 2 s on 4 vCPUs (AMD EPYC).", "Together these used 2.2 vCPU-hours."]}}